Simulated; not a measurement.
{"formula": "BaGa2Sb2O7", "space_group": "R32", "property": "large polarons", "method": {"name": "r²SCAN, by Fröhlich's model and Feynman's solution of it, from the band masses, the Born charges and the vibrations at Γ", "program": "dft", "known_error": "In our tests on six simple semiconductors and halides, the electrons' coupling lay within 20% of the value that follows from measurements in five (listed by Devreese, arXiv:cond-mat/0004497) and was half of it in CuCl (whose measured phonon we took from memory), and holes, edges of d or f bands and compounds of Pb, Bi or Po weren't tested."}, "notes": ["Spin–orbit coupling is left out. Where an edge is made of the levels of Sb, other than s levels, it can change that carrier's mass severalfold, and the other values change with the mass.", "Masses are in electron masses, at the polar phonons' energy from each band edge, and α is the Fröhlich coupling. The model leaves out short-range forces, which can trap a carrier whatever its α.", "Here k is in the reciprocal vectors of the cell that is given.", "The remaining notes are on the crystal's structure and ground state.", "The gap in r²SCAN is typically 20 to 30% too narrow, by our tests."], "caution": "Some of these results are doubtful; see the notes after them.", "values": {"electron_frohlich_coupling": null, "electron_polaron_binding_meV": null, "electron_polaron_mass_m_e": null, "hole_frohlich_coupling": null, "hole_polaron_binding_meV": null, "hole_polaron_mass_m_e": null, "mean_longitudinal_polar_phonon_meV": null}, "structure": {"cell": {"a": 5.519, "c": 24.686}, "sites": [["Ba", "3a", 0, 0, 0], ["Ga", "6c", 0, 0, 0.4275], ["Sb", "6c", 0, 0, 0.2226], ["O", "3b", 0, 0, 0.5], ["O", "18f", 0.0091, 0.6052, 0.9324]], "relaxed_in": "r²SCAN", "starting_structure": "a calculated one, made by putting other elements into a structure from the Materials Project or the Crystallography Open Database and relaxing it with the learned potential PET-OMat"}, "ground_state": {"method": "r²SCAN", "program": "dft", "energy_above_hull_meV_per_atom": 9, "magnetic_order": "none"}, "notes_on_the_results": {"notes": ["A polar vibration is so soft that the coupling depends on small errors in the forces. The lowest polar one lies at 31 cm⁻¹, and its kinetic energy is 67% O, 19% Sb and 13% Ga. Adding (2.5 meV)² to the square of each vibration's energy changes the coupling by more than our limit of 8%.", "ε∞ is 3.37 and ε₀ is too large to be sure of, and 1/ε∞ − 1/ε₀, as a mean over directions, is 0.235. The longitudinal polar modes that screen most lie between 5 and 89 meV. One mean stands for them only roughly. Of all this, only ε∞ counts as a value.", "Electrons, at a point near k = (0.34, 0.34, 0): the conductivity mass is 0.98, and α uses ⟨√m⟩² = 1.3. Summed over the polar modes, α is 6.77, and with a mean phonon of 27 meV the length √(ħ/2mω) is 10.3 Å. The polaron is bound by 208 meV, and its mass is 110. With the band's anisotropy, the coupling is taken to add to the polaron's mass as α = 9.92 would in a round band. By direction and band, the masses run from about 0.62 to 19 or more, so one mass stands for them only roughly. The polaron's binding and mass are unsure, since so strongly coupled a carrier may well trap itself and hop, which a large polaron's model doesn't describe. None of these numbers for the electrons counts as a value, since they rest on that soft vibration.", "Holes, at Γ: the conductivity mass is 1.4, and α uses ⟨√m⟩² = 1.5. Summed over the polar modes, α is 7.59, and with a mean phonon of 26 meV the length √(ħ/2mω) is 9.7 Å. The polaron is bound by 238 meV, and its mass is 59. With the band's anisotropy, the coupling is taken to add to the polaron's mass as α = 8.41 would in a round band. By direction and band, the masses run from about 0.77 to 2.3 or more, so one mass stands for them only roughly. The polaron's binding and mass are unsure, since so strongly coupled a carrier may well trap itself and hop, which a large polaron's model doesn't describe. Another valley at the zone-boundary point k = (0.5, 0, 0.5), 0.11 eV further from the gap, is left out. None of these numbers for the holes counts as a value, since they rest on that soft vibration."]}, "run_times": {"this_property": ["r²SCAN DFPT Γ-point phonons, permittivity and Born charges with their ground state (12 atoms, 49 k-points, further k-points of its own for the field's response): 22 s on 16 vCPUs (AMD EPYC).", "r²SCAN single point with band energies (12 atoms, 49 k-points, bands at 197 k-points): 12 s on 16 vCPUs (AMD EPYC).", "r²SCAN single point with band energies, 4 runs (12 atoms, 49 k-points): from 6 s (bands at 5 k-points) to 20 s (bands at 56 k-points) on 4 vCPUs, summing to 45 s.", "Together these used 12 vCPU-minutes."]}}